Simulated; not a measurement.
{"formula": "Rb3GeF7", "space_group": "R-3m", "property": "effective masses", "method": {"name": "r²SCAN without spin–orbit coupling or phonons, as the bare bands' conductivity masses, averaged over each edge's carriers at 300 K", "program": "The DFT code and BoltzTraP2 26.3.1", "known_error": "We have no test on bands as narrow as its holes', whose masses depend strongly on the functional, and whose real carriers often hop as small polarons, while in our tests the electrons' masses of 12 semiconductors were 8% off HSE06's."}, "notes": ["A carrier's mass is the harmonic mean over directions.", "The distance to the next band is the least at one k-point, among the states within 0.1 eV of the edge.", "The remaining notes are on the crystal's structure and ground state.", "The gap of a halide in r²SCAN is typically 25 to 35% too narrow, by our tests."], "caution": "The crystal's structure or ground state is in some doubt; see the notes after the results.", "structure": {"cell": {"a": 8.016, "c": 10.888}, "sites": [["Rb", "9d", 0.5, 0, 0.5], ["Ge", "3b", 0, 0, 0.5], ["F", "3a", 0, 0, 0], ["F", "18h", 0.1068, 0.8932, 0.5941]], "relaxed_in": "r²SCAN", "starting_structure": "a calculated one from the Alexandria database"}, "values": {"electron_mass_mₑ": 0.58, "electron_masses_by_direction_mₑ": {"in the ab plane": 0.58, "along c": 0.59}, "electron_density_of_states_mass_mₑ": 0.58, "effective_density_of_conduction_states_at_300_K_per_cm3": 1.1e+19, "conduction_bottom_at": "Γ", "distance_to_the_next_conduction_band_eV": 1.79, "hole_mass_mₑ": 7.8, "hole_masses_by_direction_mₑ": {"in the ab plane": 8.4, "along c": 6.9}, "hole_density_of_states_mass_mₑ": 19, "effective_density_of_valence_states_at_300_K_per_cm3": 2.1e+21, "valence_top_at": "Γ", "distance_to_the_next_valence_band_eV": 0.0}, "ground_state": {"method": "r²SCAN", "program": "dft", "energy_above_hull_meV_per_atom": 26, "magnetic_order": "none"}, "notes_on_the_results": {"notes": ["Two bands meet at the valence top, to within 5 meV.", "The remaining notes are on the crystal's structure and ground state.", "The crystal's relaxation began in space group Cm with 11 atoms in the primitive cell, and ended within 0.03 Å of the higher symmetry of space group R-3m.", "The crystal lies 26 meV per atom above another structure of this formula, one from the Materials Project in space group P4/mbm."]}, "run_times": {"this_property": ["r²SCAN single point with band energies, 3 runs (11 atoms, 54 k-points): from 7 s (bands at 1 k-point) to 14 s (bands at 59 k-points) on 4 vCPUs (Intel Xeon), summing to 32 s.", "r²SCAN single point with band energies, 3 runs (11 atoms, 54 k-points): from 13 s to 17 s (both of those: bands at 320 k-points) on 16 vCPUs (Intel Xeon), summing to 44 s.", "BoltzTraP2, band interpolation and Boltzmann transport (11 atoms, 4 bands, 276 irreducible k-points): 5 s on 4 vCPUs (AMD EPYC).", "Together these used 14 vCPU-minutes."]}}